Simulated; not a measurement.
{"formula": "Pr2USe5", "space_group": "Pnma", "property": "electric field gradients and quadrupole couplings", "method": {"name": "r²SCAN+rVV10", "program": "our DFT code", "known_error": "In our tests on 74 crystals, none a known magnet or with a U, 83 quadrupole couplings lay typically 10% from the measured ones, but small ones can be far off, and in four salts with nearly degenerate d orbitals Fe's Mössbauer splittings were mostly 1.6 to 3 times too large."}, "notes": ["The gradients are for atoms at rest. Vzz is the tensor's principal value of largest size. A site's number counts its element's sites in the structure's order.", "Spin–orbit coupling is left out, which can move the gradients at and beside U. In our tests it moved some heavy elements' by next to nothing, and Bi's in Bi₂Se₃ by over half.", "The gradients are those of the magnetic state, whose order, uneven filling of the orbitals or slight distortion can give a site a gradient or an asymmetry that the structure's symmetry forbids. Where it makes a site's atoms differ, the largest is given.", "The remaining notes are on the crystal's structure and ground state.", "Pr is calculated as trivalent, with its 4f electrons held in the core, so their moment and levels are left out. Its PAW file is pslibrary's, regenerated with an added f projector that was set by agreement with VASP.", "A partly filled 5f shell has several states in r²SCAN, and a calculation can end in one that is up to 0.1 eV per atom above the lowest, with another gap and another ranking of the magnetic orders.", "The ground state's moments on uranium are the spins alone, without the orbital moments that spin–orbit coupling brings. The real moments on uranium, and their order, may be quite different, or they may vanish.", "r²SCAN puts the filled 5f levels of uranium too high and the empty ones too low, so the real gap may be much wider than r²SCAN's.", "r²SCAN+rVV10 can choose the wrong magnetic order, or give one to a crystal that really has none."], "caution": "The crystal's structure or ground state is in some doubt; see the notes after the results.", "structure": {"cell": {"a": 12.394, "b": 8.493, "c": 7.883}, "sites": [["Pr", "8d", 0.1775, 0.0006, 0.0249], ["U", "4c", 0.4895, 0.25, 0.0752], ["Se", "4c", 0.2147, 0.25, 0.3043], ["Se", "4c", 0.3152, 0.25, 0.8304], ["Se", "4c", 0.4993, 0.25, 0.4575], ["Se", "8d", 0.094, 0.0437, 0.6647]], "relaxed_in": "r²SCAN+rVV10", "starting_structure": "a calculated one from the Materials Project"}, "values": {"sites": {"Pr": {"Vzz_1e21_V_per_m2": null}, "U": {"Vzz_1e21_V_per_m2": null}, "Se1": {"Vzz_1e21_V_per_m2": 5.4, "asymmetry": 0.54, "Vzz_axis": "along b"}, "Se2": {"Vzz_1e21_V_per_m2": -5.56, "asymmetry": 0.16, "Vzz_axis": "at 25° to its shortest bond (to U)"}, "Se3": {"Vzz_1e21_V_per_m2": -5.57, "asymmetry": 0.28, "Vzz_axis": "towards a neighbouring U"}, "Se4": {"Vzz_1e21_V_per_m2": -6.03, "asymmetry": 0.43, "Vzz_axis": "at 12° to its shortest bond (to U)"}}}, "ground_state": {"method": "r²SCAN+rVV10", "program": "our DFT code", "energy_above_hull_meV_per_atom": 0, "magnetic_order_without_4f_moments": "antiferromagnetic", "kind_of_order_is_decided_in_this_method": false}, "notes_on_the_results": {"notes": ["In 10²¹ V/m², Vzz comes out as +6.51 (asymmetry 0.43) at Pr. That isn't given as a value, since the 4f electrons are frozen as a round shell, which leaves out their own gradient.", "In 10²¹ V/m², Vzz comes out as +11.9 (asymmetry 0.70) at U. That isn't given as a value, since the f shell may be partly filled, and this calculation can't be relied on for which of its orbitals are filled.", "By Löwdin's projections, Se2's p orbital along the axis of Vzz holds 1.55 electrons, and the two across it 1.55 each on average; Se3's p orbital along the axis of Vzz holds 1.58 electrons, and the two across it 1.54 each on average; Se4's p orbital along the axis of Vzz holds 1.51 electrons, and the two across it 1.51 each on average. These counts move charge from anions to cations, so they compare only between sites with like neighbours, and to about 0.03 electron. In our tests an imbalance of under 0.2 electron followed the gradient poorly.", "The remaining notes are on the crystal's structure and ground state.", "The magnetic order is undecided, since the lowest states are too close to rank with confidence.", "The gap depends on the order: in r²SCAN+rVV10 and on the same k-points, another state, with a net moment of 2.0 μB per formula unit, has a gap that is 0.09 eV narrower.", "A further run in VASP shows that spin–orbit coupling may open, close or invert a gap in the ground state."]}, "run_times": {"this_property": ["Our DFT code, r²SCAN+rVV10 single point with electric field gradients (32 atoms, 75 k-points, spin-polarised): 3.5 min on 16 vCPUs (AMD EPYC).", "Our DFT code, r²SCAN+rVV10 single point (32 atoms, 75 k-points, spin-polarised): 7.4 min on 16 vCPUs (AMD EPYC).", "Together these used 2.9 vCPU-hours."]}}